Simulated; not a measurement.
{"material": "amorphous Ta₉₀Pb₁₀ oxide", "family": "optical oxide films and glasses", "design": {"base": "Ta", "second": "Pb", "second_percent": 10, "third": null, "third_percent": 0, "fourth": null, "fourth_percent": 0}, "nominal_atomic_percent": {"O": 70.15, "Pb": 2.99, "Ta": 26.87}, "method": "One cell of this glass, which learned potentials quenched from the melt and DFT then relaxed. One cell's values scatter about the glass's. Springs kept the hot anions from pairing. So fast a quench leaves more disorder than a real glass has, and the composition may really crystallise or unmix. VASP then calculated the cells in r²SCAN+rVV10 at one k-point, without spin. A cell counts as relaxed if no force is over 0.15 eV/Å. A learned potential proposes how the ions follow a strain or a field, and directions in which it slides are pinned. That can leave one cell's modulus a fifth too high. The moduli are Voigt's averages, an upper bound. Neighbours are counted within 1.32 times the cation's usual distance to its three nearest anions, and their means are over the cations. The mean bond length averages each kind of bond's median. The formation energy is from the elements' crystals and molecules, whose runs had their own cutoff and k-meshes, with no correction. The electrons' responses are plain r²SCAN's. The spectrum is of independent electrons on a finer mesh, with the empty bands raised by HSE06's shift. Tauc's line is fitted where α is 30,000 to 200,000 per cm, and no gap is given where it ends well below the cells' lowest transitions. The index is at 633 nm, from ε∞ in a finite field, with that spectrum's dispersion.", "check_against_measurements": {"summary": "Against measurements on dense films and bulk glasses of oxides and oxynitrides, this method's mean error, and its root-mean-square error in a change, were: density 1% low and 5% (45 cases); Young's modulus 18% low and 21% (29 cases); index 1% high and 3% (34 cases); dielectric constant κ 3% low and 37% (76 cases); Tauc gap 13% low and 23% (31 cases, and 1 with no value). Over amorphous materials of all sorts, they were 1% high and 2% for 50 bond lengths, and 1% high and 13% for 53 coordination numbers. No formation energy or thermal conductivity was compared.", "properties": {"density": {"bar": "met", "least_change_taken_as_resolved": "12%"}, "Young's modulus": {"bar": "missed, with an error in a change of 21% (23% among films), against a bar of 11% and 64% for predicting no change", "least_change_taken_as_resolved": "26%"}, "refractive index": {"bar": "missed, with an error in a change of 4.1% among films, against a bar of 3.5% and 19% for predicting no change", "least_change_taken_as_resolved": "7%"}, "dielectric constant κ": {"bar": "missed, with an error in a change of 37% (45% among films), against a bar of 15% and 90% for predicting no change", "least_change_taken_as_resolved": "57%"}, "Tauc gap": {"bar": "missed, with an error in a change of 23%, against a bar of 9% and 39% for predicting no change", "least_change_taken_as_resolved": "26%"}, "mean bond length": {"bar": "missed, with an error in a change of 2.7% among films, against a bar of 2% and 22% for predicting no change", "least_change_taken_as_resolved": "4%"}, "mean coordination number": {"bar": "missed, with an error in a change of 13% (15% among films), against a bar of 10% and 69% for predicting no change", "least_change_taken_as_resolved": "17%"}}}, "atoms_in_the_cell": {"O": 68, "Pb": 3, "Ta": 26}, "density_g_per_cm3": 7.57, "youngs_modulus_gpa": 85.768, "mean_coordination": 5.655, "mean_bond_length_angstrom": 2.027, "formation_energy_ev_per_atom": -2.921, "bulk_modulus_gpa": 70.021, "shear_modulus_gpa": 33.093, "failures": [], "structure_from_the_learned_potential": {"cubic_cell_side_angstrom": 11.254, "positions_angstrom": {"O": [[5.906, 1.569, 3.321], [2.211, 2.972, 7.901], [10.255, 5.683, 8.734], [0.036, 3.983, 6.616], [9.278, 6.602, 11.004], [9.255, 5.601, 6.127], [10.311, 3.045, 9.056], [8.514, 8.324, 9.007], [3.19, 5.247, 8.189], [9.735, 0.723, 9.587], [10.675, 6.977, 3.747], [1.065, 2.281, 1.44], [10.214, 10.396, 2.725], [6.735, 5.161, 0.343], [7.302, 10.817, 2.257], [3.354, 4.281, 0.16], [7.582, 6.156, 4.061], [6.368, 0.205, 5.823], [11.223, 4.4, 4.055], [0.573, 7.33, 10.185], [0.876, 8.628, 1.361], [1.256, 4.665, 9.978], [1.712, 11.156, 2.876], [4.289, 7.809, 8.567], [7.721, 10.371, 10.183], [9.831, 1.248, 0.947], [9.529, 2.294, 6.602], [10.852, 1.633, 3.443], [6.401, 5.979, 8.956], [4.385, 6.442, 5.265], [4.712, 9.383, 5.218], [3.932, 1.373, 1.392], [1.159, 6.466, 6.833], [7.729, 2.817, 10.631], [4.254, 0.071, 9.54], [10.219, 3.972, 0.131], [8.854, 5.152, 2.241], [2.618, 4.473, 5.283], [7.849, 4.04, 8.305], [7.745, 9.267, 4.703], [5.364, 5.696, 2.68], [6.869, 2.612, 6.063], [2.552, 2.069, 10.419], [1.839, 0.377, 8.168], [4.43, 10.282, 2.673], [3.634, 0.919, 4.637], [6.406, 8.209, 10.568], [5.009, 3.581, 9.521], [11.117, 9.62, 8.923], [1.116, 1.912, 5.58], [7.62, 7.739, 1.577], [3.207, 3.654, 2.871], [6.05, 9.873, 8.076], [2.354, 9.536, 10.163], [8.952, 3.569, 4.465], [0.915, 11.2, 0.086], [2.478, 6.238, 3.051], [8.689, 0.657, 4.782], [6.646, 7.783, 6.809], [9.839, 9.375, 11.118], [0.473, 6.046, 1.272], [2.261, 10.541, 5.823], [2.013, 8.648, 3.829], [6.024, 0.569, 0.116], [7.021, 1.229, 8.393], [5.052, 3.807, 4.711], [8.692, 10.656, 7.271], [4.234, 1.871, 6.777]], "Pb": [[6.523, 5.449, 6.071], [3.036, 7.921, 6.642], [10.368, 7.428, 7.181]], "Ta": [[0.621, 9.073, 10.755], [2.424, 0.213, 9.893], [8.343, 8.182, 10.991], [0.971, 7.294, 2.72], [6.321, 9.527, 6.023], [2.499, 1.109, 6.462], [5.494, 0.384, 1.943], [6.057, 7.845, 8.744], [11.071, 5.597, 10.82], [2.831, 2.871, 1.278], [7.992, 1.2, 6.625], [5.267, 2.019, 5.134], [2.928, 10.3, 3.988], [8.562, 10.546, 3.56], [2.967, 3.883, 9.507], [0.162, 0.627, 1.878], [9.512, 2.348, 10.698], [9.666, 4.195, 7.755], [10.706, 2.806, 4.862], [6.653, 4.32, 9.869], [3.909, 5.271, 3.877], [9.435, 5.378, 4.09], [6.195, 0.03, 9.53], [1.825, 4.69, 6.868], [9.356, 10.258, 9.012], [7.165, 5.999, 2.068]]}}, "structure_relaxed_by_dft": {"cubic_cell_side_angstrom": 11.206, "positions_angstrom": {"O": [[5.912, 1.596, 3.284], [2.198, 2.952, 7.851], [10.194, 5.66, 8.716], [0.031, 3.957, 6.577], [9.225, 6.642, 10.973], [9.172, 5.518, 6.113], [10.294, 3.008, 9.032], [8.423, 8.284, 8.964], [3.175, 5.238, 8.138], [9.679, 0.708, 9.507], [10.586, 6.971, 3.769], [1.042, 2.276, 1.429], [10.227, 10.304, 2.723], [6.712, 5.153, 0.353], [7.296, 10.76, 2.252], [3.346, 4.3, 0.162], [7.525, 6.139, 4.046], [6.346, 0.207, 5.763], [11.169, 4.387, 4.033], [0.621, 7.277, 10.142], [0.895, 8.602, 1.351], [1.226, 4.643, 9.944], [1.741, 11.106, 2.857], [4.278, 7.78, 8.557], [7.718, 10.308, 10.173], [9.775, 1.187, 0.947], [9.501, 2.278, 6.568], [10.808, 1.595, 3.419], [6.38, 5.94, 8.94], [4.304, 6.429, 5.281], [4.702, 9.337, 5.201], [3.923, 1.36, 1.38], [1.12, 6.44, 6.757], [7.668, 2.755, 10.619], [4.258, 0.116, 9.467], [10.13, 3.957, 0.148], [8.804, 5.169, 2.21], [2.604, 4.397, 5.243], [7.814, 3.993, 8.293], [7.754, 9.188, 4.692], [5.302, 5.754, 2.66], [6.872, 2.614, 6.024], [2.533, 2.087, 10.381], [1.812, 0.382, 8.135], [4.439, 10.211, 2.666], [3.625, 0.944, 4.61], [6.34, 8.22, 10.56], [4.974, 3.534, 9.486], [11.097, 9.548, 8.84], [1.094, 1.879, 5.549], [7.592, 7.794, 1.609], [3.216, 3.639, 2.855], [6.04, 9.836, 8.037], [2.389, 9.499, 10.098], [8.891, 3.521, 4.388], [0.926, 11.153, 0.064], [2.426, 6.208, 3.049], [8.683, 0.654, 4.743], [6.642, 7.736, 6.792], [9.845, 9.369, 11.028], [0.409, 6.037, 1.286], [2.303, 10.5, 5.829], [1.993, 8.62, 3.841], [6.015, 0.554, 0.116], [7.01, 1.229, 8.346], [5.068, 3.831, 4.678], [8.633, 10.56, 7.195], [4.256, 1.888, 6.756]], "Pb": [[6.482, 5.397, 6.09], [2.973, 7.943, 6.672], [10.255, 7.384, 7.09]], "Ta": [[0.656, 9.027, 10.692], [2.424, 0.225, 9.851], [8.279, 8.234, 10.98], [0.935, 7.278, 2.727], [6.327, 9.468, 5.999], [2.503, 1.143, 6.448], [5.492, 0.374, 1.936], [6.052, 7.805, 8.73], [10.974, 5.591, 10.774], [2.814, 2.861, 1.264], [7.963, 1.175, 6.58], [5.265, 2.027, 5.095], [2.954, 10.25, 3.992], [8.563, 10.465, 3.545], [2.944, 3.887, 9.481], [0.184, 0.591, 1.878], [9.467, 2.311, 10.674], [9.634, 4.152, 7.732], [10.647, 2.782, 4.833], [6.619, 4.273, 9.854], [3.879, 5.266, 3.871], [9.373, 5.339, 4.043], [6.185, 0.025, 9.485], [1.814, 4.674, 6.824], [9.336, 10.185, 8.945], [7.105, 6.04, 2.066]]}}, "run_times": ["melt and quench on the learned potential PET-MAD-S 1.6 (with VASP's single points, to correct its pressure), 6 runs (97 to 104 atoms): 4,059 to 12,273 s each on 4 vCPUs (AMD EPYC, Intel Xeon).", "r²SCAN+rVV10 relaxation in VASP, 6 runs (97 to 104 atoms): 408 to 1,524 s each on 16 vCPUs (AMD EPYC, Intel Xeon).", "r²SCAN response to a field in VASP, 4 runs (97 atoms): 2,048 to 4,101 s each on 16 vCPUs (AMD EPYC, Intel Xeon).", "r²SCAN+rVV10 force constants in VASP, 4 runs (97 atoms): 886 to 1,241 s each on 16 vCPUs (AMD EPYC).", "r²SCAN+rVV10 elastic constants in VASP, 6 runs (97 to 104 atoms): 1,215 to 1,463 s each on 16 vCPUs (AMD EPYC, Intel Xeon).", "HSE06 levels in VASP, 4 runs (97 atoms): 246 to 427 s each on 16 vCPUs (AMD EPYC).", "r²SCAN optical spectrum in VASP, 4 runs (97 atoms): 481 to 1,213 s each on 16 vCPUs (AMD EPYC, Intel Xeon).", "r²SCAN response to a field in VASP (again, by damped steps, as the Born charges had missed their sum rule) (97 atoms): 4,143 s on 16 vCPUs (AMD EPYC)."]}